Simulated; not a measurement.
{"material": "amorphous Sb₃₄P₁₄Te₅₂", "family": "infrared chalcogenide glasses", "design": {"base": "Te", "second": "P", "second_percent": 14, "third": "Sb", "third_percent": 34, "fourth": null, "fourth_percent": 0}, "nominal_atomic_percent": {"P": 14.0, "Sb": 34.0, "Te": 52.0}, "method": "One cell of this glass, which learned potentials quenched from the melt and DFT then relaxed. One cell's values scatter about the glass's. The melts were cooled under a load, which was chosen to bring six trial glasses near their measured densities. So fast a quench leaves more disorder than a real glass has, and the composition may really crystallise or unmix. VASP then calculated the cells in r²SCAN+rVV10 at one k-point, without spin. A cell counts as relaxed if no force is over 0.15 eV/Å. A learned potential proposes how the ions follow a strain or a field, and directions in which it slides are pinned. That can leave one cell's modulus a fifth too high. The moduli are Voigt's averages, an upper bound. Neighbours are counted within 0.4 Å of the sum of their covalent radii but not across four-membered rings, and their means are over the atoms. The mean bond length averages each kind of bond's median. The formation energy is from the elements' crystals and molecules, whose runs had their own cutoff and k-meshes, with no correction. The electrons' responses are plain r²SCAN's. The spectrum is of independent electrons on a finer mesh, with the empty bands raised by HSE06's shift. Tauc's line is fitted where α is 100,000 to 400,000 per cm. The index is at 1550 nm, from that spectrum alone. The index leaves out the defects' absorption, below the Tauc gap or under 0.25 eV in r²SCAN. A nearly gapless cell's index can be a fifth from the others'.", "check_against_measurements": {"summary": "Against measurements on chalcogenide films and glasses, this method's mean error, and its root-mean-square error in a change, were: density 3% low and 4% (32 cases, and 1 with no value); Young's modulus 14% low and 20% (32 cases); index 7% high and 11% (18 cases); dielectric constant κ 4% high and 24% (8 cases, and 2 with no value); Tauc gap 22% low and 29% (27 cases). Over amorphous materials of all sorts, they were 1% high and 2% for 50 bond lengths, and 1% high and 13% for 53 coordination numbers. Between like materials the Tauc gap did no better than predicting no change. There were too few cases to judge dielectric constant κ. No formation energy or thermal conductivity was compared.", "properties": {"density": {"bar": "met", "least_change_taken_as_resolved": "10%"}, "Young's modulus": {"bar": "missed, with an error in a change of 20%, against a bar of 13% and 44% for predicting no change", "least_change_taken_as_resolved": "22%"}, "refractive index": {"bar": "missed, with an error in a change of 11%, against a bar of 3.5% and 22% for predicting no change", "least_change_taken_as_resolved": "13%"}, "mean bond length": {"bar": "missed, with an error in a change of 2.7% among films, against a bar of 2% and 22% for predicting no change", "least_change_taken_as_resolved": "4%"}, "mean coordination number": {"bar": "missed, with an error in a change of 13% (15% among films), against a bar of 10% and 69% for predicting no change", "least_change_taken_as_resolved": "17%"}}, "failed": {"Tauc gap, between like materials": "an error in a change of 29%, against a bar of 9% and 24% for predicting no change"}}, "atoms_in_the_cell": {"P": 14, "Sb": 34, "Te": 52}, "density_g_per_cm3": 5.519, "youngs_modulus_gpa": 20.79, "mean_coordination": 2.7, "mean_bond_length_angstrom": 2.791, "formation_energy_ev_per_atom": 0.05, "static_dielectric_constant": 44.259, "refractive_index": 4.904, "tauc_gap_ev": 0.642, "bulk_modulus_gpa": 18.329, "shear_modulus_gpa": 7.929, "electronic_dielectric_constant": 18.763, "hse06_gap_between_levels_at_gamma_ev": 0.762, "failures": [], "structure_from_the_learned_potential": {"cubic_cell_side_angstrom": 14.741, "positions_angstrom": {"P": [[7.58, 3.111, 3.395], [4.784, 2.696, 5.262], [2.97, 5.391, 4.341], [3.407, 7.391, 3.442], [4.467, 3.99, 3.514], [9.553, 3.759, 2.49], [6.401, 5.034, 3.479], [1.398, 7.569, 2.429], [7.184, 9.853, 14.114], [5.215, 4.289, 6.768], [6.848, 5.333, 5.698], [8.137, 3.528, 5.548], [3.561, 5.7, 6.491], [11.326, 1.584, 9.875]], "Sb": [[1.71, 0.324, 2.879], [1.957, 4.203, 7.83], [7.81, 2.459, 8.105], [7.63, 5.925, 13.924], [13.991, 4.691, 6.697], [12.624, 8.032, 4.816], [10.296, 9.142, 0.338], [13.753, 1.822, 9.077], [12.772, 6.447, 12.914], [7.917, 7.974, 3.315], [14.22, 11.407, 5.669], [11.076, 5.314, 8.57], [10.654, 4.134, 4.821], [5.399, 13.0, 4.758], [5.358, 2.218, 10.893], [6.128, 12.964, 11.757], [11.466, 14.37, 4.774], [12.873, 2.373, 13.742], [14.329, 9.952, 14.401], [9.425, 2.711, 12.103], [2.967, 6.363, 12.589], [7.345, 8.947, 11.626], [7.859, 11.295, 8.682], [10.558, 13.876, 10.302], [2.071, 11.011, 3.082], [3.879, 2.571, 14.334], [11.613, 9.987, 11.425], [3.717, 8.972, 9.373], [2.025, 12.727, 9.604], [1.284, 5.027, 1.875], [11.389, 8.33, 8.798], [4.336, 13.248, 0.412], [5.13, 8.37, 6.81], [14.006, 13.42, 12.402]], "Te": [[11.488, 10.156, 6.56], [13.603, 5.191, 3.903], [11.559, 11.471, 14.107], [4.511, 0.523, 2.428], [8.488, 8.539, 8.549], [6.742, 10.644, 5.861], [3.902, 5.316, 0.5], [13.163, 12.391, 9.907], [8.256, 12.225, 1.554], [12.813, 12.313, 3.407], [2.095, 12.929, 5.17], [4.302, 1.126, 8.47], [0.404, 1.066, 11.351], [2.23, 8.73, 0.361], [9.906, 9.992, 3.108], [1.918, 6.595, 9.618], [10.083, 6.835, 5.454], [4.895, 11.195, 2.463], [2.856, 3.603, 11.775], [6.172, 8.043, 0.79], [10.841, 0.386, 13.301], [4.948, 10.646, 13.113], [13.828, 14.147, 7.364], [12.811, 7.866, 0.929], [1.2, 12.856, 1.082], [6.617, 14.567, 7.405], [8.067, 13.739, 3.87], [13.751, 1.281, 5.2], [2.344, 2.15, 5.499], [14.09, 7.471, 7.202], [14.33, 8.849, 11.775], [3.915, 0.102, 12.234], [0.301, 5.017, 13.832], [8.648, 4.969, 9.933], [4.687, 11.942, 9.233], [7.28, 3.104, 14.132], [10.533, 0.861, 2.402], [8.83, 11.497, 11.531], [10.006, 7.695, 12.187], [5.723, 6.337, 11.624], [10.546, 1.958, 7.548], [7.057, 14.098, 14.473], [1.791, 12.026, 12.355], [1.327, 10.238, 8.495], [7.952, 0.653, 10.618], [13.122, 1.79, 1.758], [1.299, 1.674, 0.28], [9.739, 13.105, 7.599], [13.175, 4.826, 10.398], [2.749, 8.865, 5.41], [10.991, 4.435, 14.12], [9.45, 6.209, 1.71]]}}, "structure_relaxed_by_dft": {"cubic_cell_side_angstrom": 14.997, "positions_angstrom": {"P": [[7.73, 3.32, 3.37], [4.886, 2.765, 5.249], [3.116, 5.541, 4.416], [3.546, 7.531, 3.468], [4.602, 4.137, 3.556], [9.701, 4.014, 2.552], [6.527, 5.204, 3.56], [1.508, 7.64, 2.5], [7.31, 10.06, 14.373], [5.345, 4.305, 6.793], [7.014, 5.345, 5.778], [8.29, 3.541, 5.54], [3.739, 5.79, 6.553], [11.506, 1.612, 9.942]], "Sb": [[1.665, 0.281, 2.836], [2.088, 4.286, 7.84], [7.984, 2.468, 8.248], [7.661, 6.063, 13.946], [14.38, 4.766, 6.759], [12.753, 8.1, 5.109], [10.618, 9.318, 0.523], [13.964, 1.762, 9.216], [12.981, 6.5, 13.229], [8.014, 8.153, 3.31], [14.648, 11.6, 5.162], [11.274, 5.553, 8.827], [10.794, 4.237, 4.912], [5.541, 13.115, 4.766], [5.477, 2.211, 10.907], [6.24, 13.205, 12.048], [11.709, 14.577, 4.883], [12.983, 2.367, 14.055], [14.593, 10.068, 14.609], [9.574, 2.831, 12.284], [2.907, 6.332, 12.95], [7.608, 9.14, 11.928], [7.95, 11.521, 8.79], [10.782, 14.156, 10.441], [1.98, 11.156, 3.242], [3.871, 2.509, 14.503], [11.76, 10.215, 11.741], [3.682, 9.049, 9.459], [2.163, 12.899, 9.762], [1.327, 5.07, 2.036], [11.338, 8.595, 9.079], [4.461, 13.363, 0.598], [5.159, 8.475, 6.871], [14.369, 13.698, 12.732]], "Te": [[11.893, 10.272, 6.853], [13.914, 5.111, 3.994], [11.82, 11.648, 14.427], [4.488, 0.487, 2.504], [8.508, 8.726, 8.693], [6.813, 10.755, 5.953], [3.986, 5.29, 0.475], [13.345, 12.656, 10.321], [8.559, 12.724, 1.588], [13.009, 12.727, 3.201], [2.08, 13.166, 5.217], [4.478, 1.123, 8.412], [0.341, 1.104, 11.547], [2.195, 8.775, 0.372], [9.971, 10.221, 3.181], [2.025, 6.608, 9.752], [10.174, 6.906, 5.627], [5.207, 11.354, 2.526], [2.905, 3.598, 11.985], [6.324, 8.184, 0.714], [10.887, 0.482, 13.524], [5.11, 10.892, 13.401], [14.173, 14.427, 7.594], [13.13, 8.081, 1.065], [1.253, 12.973, 1.155], [6.76, 14.813, 7.434], [8.126, 14.093, 3.935], [13.957, 1.24, 5.442], [2.435, 2.259, 5.456], [14.232, 7.505, 7.439], [14.483, 8.935, 11.975], [4.024, 0.137, 12.301], [0.217, 5.028, 14.281], [8.75, 5.019, 9.968], [4.844, 12.116, 9.526], [7.343, 3.223, 14.156], [10.706, 1.147, 2.71], [8.987, 11.708, 11.681], [10.162, 7.812, 12.448], [5.663, 6.594, 11.917], [10.711, 2.0, 7.609], [7.12, 14.432, 14.816], [1.803, 12.235, 12.519], [1.385, 10.422, 8.562], [8.076, 0.725, 10.73], [13.295, 1.756, 1.802], [1.281, 1.623, 0.215], [9.987, 13.196, 7.78], [13.229, 4.9, 10.762], [2.781, 8.945, 5.454], [11.156, 4.494, 14.424], [9.578, 6.394, 1.693]]}}, "run_times": ["melt and quench on a learned NEP in LAMMPS, and an anneal on PET-MAD-S 1.6, 6 runs (100 atoms): 796 to 1,068 s each on 4 vCPUs (AMD EPYC).", "r²SCAN+rVV10 relaxation in VASP, 6 runs (100 atoms): 800 to 2,171 s each on 16 vCPUs (AMD EPYC, Intel Xeon).", "r²SCAN response to a field in VASP, 4 runs (100 atoms): 1,385 to 7,873 s each on 16 vCPUs (AMD EPYC, Intel Xeon).", "r²SCAN+rVV10 elastic constants in VASP, 6 runs (100 atoms): 929 to 1,639 s each on 16 vCPUs (AMD EPYC, Intel Xeon).", "HSE06 levels in VASP, 4 runs (100 atoms): 223 to 250 s each on 16 vCPUs (AMD EPYC).", "r²SCAN optical spectrum in VASP, 4 runs (100 atoms): 510 to 893 s each on 16 vCPUs (AMD EPYC, Intel Xeon).", "r²SCAN+rVV10 force constants in VASP, 3 runs (100 atoms): 533 to 821 s each on 16 vCPUs (AMD EPYC, Intel Xeon)."]}